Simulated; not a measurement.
{"formula": "MoO(PO4)", "space_group": "Pnma", "property": "band gap and magnetic moments under pressure", "method": {"name": "r²SCAN+U (U = 2.7 eV on Mo), from cells of slightly less and more volume with the shape and atoms relaxed, at 0 K", "program": "dft", "known_error": "In our tests of r²SCAN on nine mostly stiff crystals without moments, the gap's dE/d ln V was on average 1.0 eV from the measured one and its dE/dP 7 meV per GPa, though a soft crystal's error per GPa can be many times that, and those tests say nothing of a magnet's slopes."}, "notes": ["The remaining notes are on the crystal's structure and ground state.", "The gap in r²SCAN+U may be too narrow, but a U on Mo or W can also open a gap in a crystal that is really a metal.", "r²SCAN+U can choose the wrong magnetic order, or give one to a crystal that really has none.", "A U can give moments to a compound with one d electron that really has none, as it does the metal SrVO₃, and VO₂, whose ions really pair."], "caution": "The crystal's structure or ground state is in some doubt; see the notes after the results.", "values": {"gap_slope_with_pressure_meV_per_GPa": -21.3, "gap_slope_with_log_volume_eV": 1.07, "least_direct_gap_slope_with_log_volume_eV": 2.1, "log_moment_slope_with_log_volume": -0.02, "hydrostatic_bulk_modulus_GPa": 49.9}, "structure": {"cell": {"a": 7.632, "b": 6.366, "c": 7.38}, "sites": [["Mo", "4c", 0.1717, 0.25, 0.227], ["P", "4c", 0.3765, 0.25, 0.6204], ["O", "4c", 0.0474, 0.25, 0.9901], ["O", "4c", 0.2182, 0.25, 0.4933], ["O", "4c", 0.3871, 0.25, 0.1719], ["O", "8d", 0.1289, 0.5581, 0.2456]], "relaxed_in": "r²SCAN+U (U = 2.7 eV on Mo)", "starting_structure": "a calculated one from the Alexandria database"}, "ground_state": {"method": "r²SCAN+U", "program": "dft", "energy_above_hull_meV_per_atom": 8, "band_gap_eV": 1.79, "magnetic_order": "antiferromagnetic"}, "notes_on_the_results": {"notes": ["With 2% less and more volume (steps of 0.02 in ln V), and the shape and atoms relaxed, in the same magnetic order, the pressure changes by +1.01 and −0.99 GPa, which is a bulk modulus of 49.9 GPa. Each 1% of volume changes a by 0.19%, b by 0.08% and c by 0.74%.", "The r²SCAN+U gap changes by −24 meV when squeezed and by +19 meV when stretched, so dE/d ln V is 1.07 eV and dE/dP is −21.3 meV per GPa.", "The least direct gap changes by −43 meV when squeezed and by +41 meV when stretched, so its dE/d ln V is 2.10 eV and its dE/dP is −42.2 meV per GPa.", "The integral of the spin density's size, which is 0.17 μB per atom, changes by +0.03% when squeezed and by −0.04% when stretched, so d ln m/d ln V is −0.02.", "The remaining notes are on the crystal's structure and ground state.", "The crystal lies 8 meV per atom above another structure of this formula, one from the Materials Project in space group P4/n."]}, "run_times": {"this_property": ["r²SCAN+U relaxation in a fixed cell, 8 runs (28 atoms, 120 k-points, spin-polarised): from 73 s (4 steps) to 3.8 min (7 steps) on 16 vCPUs (Intel Xeon), summing to 18 min.", "r²SCAN+U single point with band energies, 3 runs (28 atoms, 120 k-points, bands at 49 k-points, spin-polarised): 71 to 92 s each on 16 vCPUs (Intel Xeon), summing to 4.2 min.", "Together these used 5.8 vCPU-hours."]}}